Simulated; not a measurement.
{"formula": "NiMn2Cl6", "space_group": "C2/m", "property": "refractive index and optical absorption", "method": {"name": "r²SCAN+U+rVV10 by independent particles, moved to HSE06's gap, without excitons, local fields, phonons or spin–orbit coupling", "program": "dft", "known_error": "We have no test on magnets, and in our tests on 54 other crystals with direct gaps over 1.2 eV, it missed the refractive index measured below the gap by 3% on average."}, "notes": ["In a magnet one shift for all transitions is crude, and those within an ion's own shell, which colour many such crystals, are missing. Local fields would lower the index and the absorption most for light polarised perpendicular to its layers. In our tests on four layered semiconductors, that index less the one within the layers was 0.2 to 0.6 too high, so a large birefringence may be half the real one, and a small one many times too small or of the wrong sign.", "The onsets share the error of HSE06's gap. In our tests on 44 magnetic insulators of 3d metals, HSE06 missed the measured gap, mostly an edge of absorption, by 0.7 eV on average, and was usually too wide.", "The remaining notes are on the crystal's structure and ground state.", "In our tests on five chlorides and bromides, the gap in r²SCAN with a U was up to 1.5 eV too narrow.", "r²SCAN+U+rVV10 can choose the wrong magnetic order, or give one to a crystal that really has none."], "caution": "Some of these results are doubtful; see the notes after them.", "structure": {"cell": {"a": 13.193, "b": 3.604, "c": 8.557, "beta": 104.62}, "sites": [["Ni", "2a", 0, 0, 0], ["Mn", "4i", 0.3336, 0, 0.6707], ["Cl", "4i", 0.0281, 0, 0.29], ["Cl", "4i", 0.3044, 0, 0.3647], ["Cl", "4i", 0.3721, 0, 0.976]], "relaxed_in": "r²SCAN+U+rVV10 (U = 2.4 eV on Ni and 1.7 eV on Mn)", "starting_structure": "a guess, made by putting other elements into another crystal's structure, and relaxing or resizing it with learned potentials"}, "values": {"refractive_index_at_long_wavelengths": 1.84, "electronic_permittivity": 3.39, "refractive_index_at_589_nm": 1.87, "refractive_index_at_589_nm_by_polarisation": {"at 30° from a": 1.83, "along b": 1.89, "at 44° from c": 1.89}, "birefringence_at_long_wavelengths": 0.056, "birefringence_at_589_nm": 0.063, "abbe_number": 37, "onset_of_direct_absorption_at_1_per_μm_eV": 3.88, "onset_above_band_gap_eV": 0.14, "onset_of_direct_absorption_at_10_per_μm_eV": 5.16, "direct_absorption_at_589_nm_per_μm": 0, "efficiency_of_an_ideal_solar_cell_0.5_μm_thick_by_direct_absorption_percent": 0.1}, "ground_state": {"method": "r²SCAN+U+rVV10", "program": "dft", "energy_above_hull_meV_per_atom": 10, "magnetic_order": "antiferromagnetic"}, "notes_on_the_results": {"notes": ["Every transition is moved up by 1.06 eV, which makes the least direct gap 3.78 eV, as in HSE06. The band gap in HSE06 is 3.74 eV, and without phonons nothing is absorbed between the two.", "The transition across r²SCAN+U+rVV10's least direct gap is weak: its Kane energy 2|p|²/m is 0.01 eV, as a mean over polarisations. No transition at that point up to 3.0 eV higher has a mean Kane energy of 1 eV.", "Some polarisation reaches 1 per μm at 3.84 eV, but from 4.37 to 4.64 eV none does, and only at 4.81 eV do they all. The first polarisation lies at 41° from c and the last along c, 42° apart. In between, the strongest absorption falls back to 0.05 per μm, at 4.50 eV.", "Up to 11 eV, the mean ε₂, smoothed by 0.1 eV, has 5 peaks, of which the lowest in energy and the most prominent are 0.15 at 4.0 eV, 1.0 at 5.3 eV, 3.4 at 7.9 eV and 4.3 at 9.5 eV.", "A weaker band lies below the main absorption, and the onset at 1 per μm may be either's."]}, "run_times": {"this_property": ["HSE06 single point with band energies (18 atoms, 18 k-points, bands at 11 k-points, spin-polarised): 51 s on 16 vCPUs (Intel Xeon).", "r²SCAN+U+rVV10 single point with independent-particle optics (18 atoms, 100 k-points, 50-point k-mesh for the optics, 194 bands, k·p interpolation between the k-points, spin-polarised): 99 s on 16 vCPUs (Intel Xeon).", "r²SCAN+U+rVV10 single point with independent-particle optics (18 atoms, 100 k-points, 1 k-point for the optics, 64 empty bands, spin-polarised): 64 s on 16 vCPUs (Intel Xeon).", "Together these used 57 vCPU-minutes."]}}